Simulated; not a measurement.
{"formula": "NpO2I", "space_group": "P2_1/m", "property": "relaxed structure and formation energy", "method": {"name": "r²SCAN+rVV10", "program": "dft", "known_error": "On compounds of Pa to Cm in our tests, with or without rVV10, it missed over 50 measured formation enthalpies by 0.07 to 0.08 eV per atom and 147 volumes by 2.2% on average."}, "notes": ["The values with spin–orbit coupling rest on a further run, with no atom moved and the spins started along c. All the others leave it out. With Pa to Cm we haven't tested the coupling's effect on the formation energy against measurement, and it can differ much between functionals and between programs.", "The hull is built from a list of measured and predicted phases of these elements, in the same method. Most of those were relaxed by a learned potential and then loosely by DFT, which in a few left the potential's cell as it was.", "In our tests the cohesive energies of Th to Cm missed by up to 1 eV per atom.", "A label such as O1 counts that element's sites, in the structure's order.", "The formation energy is relative to α-Np, O₂ molecules and solid I₂.", "Our list of phases has no other structure of this formula, so none was compared.", "A partly filled 5f shell has several states in r²SCAN, and a calculation can end in one that is up to 0.1 eV per atom above the lowest, with another gap and another ranking of the magnetic orders. An order of the 5f electrons can distort a crystal far more here than it really does: in our tests it strained a cubic one by 3.5%.", "The moments on neptunium are the spins alone, without the orbital moment, which opposes the spin and is usually as large or larger. The real moments on neptunium, and their order, may be quite different, or they may vanish.", "Neptunium has no stable isotope, so this crystal is radioactive.", "Its gap is called direct or indirect in the zone of the magnetic cell, which is twice as large as the crystal's primitive cell and folds its bands. r²SCAN puts the filled 5f levels of neptunium too high and the empty ones too low, so the real gap may be much wider than r²SCAN's, as it was by 1.5 to 2 eV in our tests of three dioxides.", "Its two gaps alone don't show whether spin–orbit coupling has inverted the bands.", "With spin–orbit coupling a gap in r²SCAN+rVV10 is usually too narrow, unless the bands are inverted, so it needn't be nearer the real one than the gap without.", "r²SCAN+rVV10 can choose the wrong magnetic order, or give one to a crystal that really has none."], "structure": {"cell": {"a": 4.094, "b": 4.025, "c": 11.09, "beta": 100.16}, "sites": [["Np", "2e", 0.0442, 0.25, 0.141], ["O", "2e", 0.5501, 0.25, 0.1439], ["O", "2e", 0.9916, 0.25, 0.9316], ["I", "2e", 0.8158, 0.25, 0.6375]], "relaxed_in": "r²SCAN+rVV10", "before_relaxation": {"source": "a guess, made by putting other elements into a known structure and scaling its cell", "space_group": "Cmcm", "cell": {"a": 4.467, "b": 21.978, "c": 4.33}, "sites": [["Np", "4c", 0, 0.0782, 0.25], ["O", "4c", 0, 0.5808, 0.25], ["O", "4c", 0, 0.9645, 0.25], ["I", "4c", 0, 0.8147, 0.25]]}}, "values": {"formation_energy_eV_per_atom": -2.586, "energy_above_hull_meV_per_atom": 193, "cohesive_energy_eV_per_atom": 5.6, "band_gap_eV": 0.44, "gap_is_direct": false, "least_direct_gap_eV": 0.45, "density_g_per_cm3": 7.31, "volume_Å3_per_atom": 22.48, "magnetic_order": "antiferromagnetic", "kind_of_order_is_decided_in_this_method": true, "net_moment_μB_per_formula_unit": 0.0, "formation_energy_with_spin_orbit_eV_per_atom": -2.625, "band_gap_with_spin_orbit_eV": 0.26, "dimensions_of_bonding": 2, "is_polar": false, "nearest_neighbours_Å": {"Np–O": 2.03, "Np–I": 3.15}, "neighbours": {"Np": "5 O at 2.03 to 2.29 Å and 2 I at 3.15 Å [NpO₅I₂ pentagonal bipyramid]", "O1": "2 Np at 2.03 and 2.07 Å (178° apart)", "O2": "3 Np (2 at 2.16 and 1 at 2.29 Å)", "I": "2 Np at 3.15 Å (79° apart)"}, "shortest_distances_of_other_pairs_Å": {"Np–Np": 3.68}, "lowest_mixture_of_other_formulas": [{"formula": "NpO2", "space_group": "Fm-3m", "share_of_atoms": 0.75, "formation_energy_eV_per_atom": -3.705, "structure_is_from": "the Materials Project"}, {"formula": "I2", "share_of_atoms": 0.25}], "energy_above_that_mixture_meV_per_atom": 193}, "notes_on_the_results": {"notes": ["DFT reaches this structure both by itself and after a learned potential has taken the relaxation's first steps. No distortion of lower symmetry was looked for, except any that an order of spins or orbitals brings, so the crystal may be unstable against one.", "The crystal's relaxation began in space group Cmcm with 8 atoms in the primitive cell, and didn't keep that symmetry.", "Through its 5 O and 2 I, Np shares edges with 4 Np, and corners with 2 Np.", "The strongest bonds, judged by their lengths, form layers, and the shortest contact between those is I–I at 4.15 Å."]}, "run_times": {"relaxation_and_ground_state": ["The learned potential PET-OMat, first guess at the structure, which DFT may not use (8 atoms): 9 s on 4 vCPUs (AMD EPYC).", "r²SCAN+rVV10 single point, 10 runs (8 atoms): from 33 s (144 k-points, light settings) to 2.2 min (160 k-points, spin-polarised, light settings) on 4 vCPUs (Intel Xeon), summing to 16 min.", "r²SCAN+rVV10 single point, 26 runs (spin-polarised): from 15 s (16 atoms, 72 k-points, light settings) to 17 min (32 atoms, 40 k-points, light settings) on 16 vCPUs, summing to 58 min.", "r²SCAN+rVV10 relaxation, 10 runs (spin-polarised): from 47 s (8 atoms, 80 k-points, 4 steps) to 11 min (16 atoms, 280 k-points, 4 steps) on 16 vCPUs, summing to 38 min.", "r²SCAN+rVV10 relaxation (32 atoms, 30 k-points, spin-polarised, 14 steps): 82 min on 32 vCPUs (Intel Xeon).", "r²SCAN+rVV10 relaxation, with its SCF unconverged (32 atoms, 30 k-points, spin-polarised): 5.6 min on 16 vCPUs (Intel Xeon).", "r²SCAN+rVV10 single point with band energies, 4 runs (16 atoms, spin-polarised): from 38 s (36 k-points, bands at 15 k-points) to 6.2 min (192 k-points, bands at 45 k-points) on 16 vCPUs, summing to 18 min.", "r²SCAN+rVV10+SOC single point with band energies, 2 runs (16 atoms, 36 k-points): 3.7 min (bands at 15 k-points) and 85 min (with a search for the band edges over many further k-points) on 16 vCPUs.", "Together these used 100 vCPU-hours."]}}